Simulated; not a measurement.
{"formula": "SrSc2O4", "space_group": "C2/c", "property": "Bader charges", "method": {"name": "r²SCAN, with Bader's analysis of the density", "program": "our DFT code", "known_error": "In our tests on over 100 crystals, our DFT code's and VASP's mean charges of an element differed by 0.01 e in the median, and by about 0.3 e at most, in perchlorates, where our DFT code's match a calculation with all the electrons."}, "notes": ["A Bader charge is not an oxidation state: in a salt it's usually smaller, and in an alloy it also counts how the atoms share the space.", "Our own script averages the atoms' charges, and gives any maximum of the density on a bond between two like atoms of a non-metal or metalloid to those atoms.", "The remaining notes are on the crystal's structure and ground state.", "The gap in r²SCAN is typically 20 to 30% too narrow, by our tests."], "caution": "The crystal's structure or ground state is in some doubt; see the notes after the results.", "structure": {"cell": {"a": 9.683, "b": 5.715, "c": 20.298, "beta": 90.32}, "sites": [["Sr", "4e", 0, 0.3787, 0.25], ["Sr", "8f", 0.1645, 0.1195, 0.6453], ["Sc", "8f", 0.0035, 0.3738, 0.4297], ["Sc", "8f", 0.1642, 0.1251, 0.947], ["Sc", "8f", 0.1688, 0.1229, 0.8054], ["O", "4a", 0, 0, 0], ["O", "4e", 0, 0.9498, 0.25], ["O", "8f", 0.0536, 0.336, 0.8756], ["O", "8f", 0.1242, 0.1467, 0.3796], ["O", "8f", 0.1521, 0.45, 0.9974], ["O", "8f", 0.1687, 0.3072, 0.1252], ["O", "8f", 0.2172, 0.3998, 0.7487]], "relaxed_in": "r²SCAN", "starting_structure": "a calculated one from the Alexandria database"}, "values": {"mean_charges_e": {"Sr": 1.61, "Sc": 2.05, "O": -1.43}, "mean_basin_volumes_Å3": {"Sr": 17.1, "Sc": 8.5, "O": 14.9}}, "ground_state": {"method": "r²SCAN", "program": "our DFT code", "energy_above_hull_meV_per_atom": 29, "magnetic_order": "none"}, "notes_on_the_results": {"notes": ["The remaining notes are on the crystal's structure and ground state.", "The crystal lies 29 meV per atom above another structure of this formula, one from the Materials Project in space group Pnma."]}, "run_times": {"this_property": ["Our DFT code, r²SCAN single point with Bader charges (42 atoms, 64 k-points): 22 s on 16 vCPUs (AMD EPYC)."]}}